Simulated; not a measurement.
{"formula": "V2RhPd2", "space_group": "I4/mmm", "property": "Bader charges", "method": {"name": "r²SCAN, with Bader's analysis of the density", "program": "our DFT code", "known_error": "In our tests on over 100 crystals, our DFT code's and VASP's mean charges of an element differed by 0.01 e in the median, and by about 0.3 e at most, in perchlorates, where our DFT code's match a calculation with all the electrons."}, "notes": ["A Bader charge is not an oxidation state: in a salt it's usually smaller, and in an alloy it also counts how the atoms share the space.", "Our own script averages the atoms' charges, and gives any maximum of the density on a bond between two like atoms of a non-metal or metalloid to those atoms.", "Electrons between the atoms, as in an electride, count as an atom's unless the density has a maximum there."], "caution": "The crystal's structure or ground state is in some doubt; see the notes after the results.", "values": {"mean_charges_e": {"V": 1.05, "Rh": -1.07, "Pd": -0.51}, "mean_basin_volumes_Å3": {"V": 10.1, "Rh": 17.1, "Pd": 16.5}}, "structure": {"cell": {"a": 2.722, "c": 18.93}, "sites": [["V", "4e", 0, 0, 0.405], ["Rh", "2a", 0, 0, 0], ["Pd", "4e", 0, 0, 0.1945]], "relaxed_in": "r²SCAN", "starting_structure": "a calculated one from the Alexandria database"}, "ground_state": {"method": "r²SCAN", "program": "our DFT code", "energy_above_hull_meV_per_atom": 24, "magnetic_order": "antiferromagnetic"}, "notes_on_the_results": {"notes": ["The remaining notes are on the crystal's structure and ground state.", "Only some starts reach its moments, and DFT often gives such a metal moments that the real one lacks, so this one's may not be real."]}, "run_times": {"this_property": ["Our DFT code, r²SCAN single point with Bader charges (10 atoms, 800 k-points, spin-polarised): 47 s on 16 vCPUs (AMD EPYC)."]}}